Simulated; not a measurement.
{"formula": "Li6ReO6", "space_group": "P-1", "property": "band gap", "method": {"name": "HSE06, without phonons or spin–orbit coupling", "program": "dft", "known_error": "In our one test on a magnet of a 4d or 5d metal HSE06's gap was about 2 eV wider than the measured one, and in 44 magnetic insulators of 3d metals it missed by 0.7 eV on average."}, "notes": ["The least direct gap is taken within one spin.", "HSE06's band edges were sought on its k-mesh, at points where the ground state's bands lie at or near their edges, and where its own levels pointed to a narrower gap. So a place that symmetry doesn't fix is usually taken from those bands, and is only rough.", "HSE06 with spin–orbit coupling isn't set up here for magnets.", "Spin–orbit coupling, which is left out, may change this gap.", "An atomic sphere holds only a third to three quarters of a 4d or 5d ion's spin.", "Coordinates of k are in the reciprocal axes of the conventional cell.", "The remaining notes are on the crystal's structure and ground state.", "The magnetic orders were compared without spin–orbit coupling, which is strong on Re, and can change which is lowest.", "r²SCAN can choose the wrong magnetic order, or give one to a crystal that really has none."], "caution": "Some of these results are doubtful; see the notes after them.", "values": {"band_gap_eV": 1.55, "gap_type": "indirect", "valence_top_at": "near k = (−0.21, 0.19, 0.26)", "conduction_bottom_at": "zone-boundary point k = (0.5, −0.5, 0)", "least_direct_gap_eV": 1.65, "least_direct_gap_at": "zone-boundary point k = (0.5, 0, −0.5)", "band_gap_with_spin_orbit_eV": null, "sizes_of_the_largest_moments_within_atomic_spheres_μB": {"Re": 0.43}}, "structure": {"cell": {"a": 5.01, "b": 5.06, "c": 5.105, "alpha": 100.94, "beta": 98.07, "gamma": 103.24}, "sites": [["Li", "2i", 0.0936, 0.2905, 0.5797], ["Li", "2i", 0.2785, 0.5926, 0.0932], ["Li", "2i", 0.3952, 0.9085, 0.6862], ["Re", "1a", 0, 0, 0], ["O", "2i", 0.0657, 0.6674, 0.7809], ["O", "2i", 0.2219, 0.9506, 0.3271], ["O", "2i", 0.3184, 0.2193, 0.921]], "relaxed_in": "r²SCAN", "starting_structure": "a calculated one, made by putting other elements into a structure from the Materials Project or the Crystallography Open Database and relaxing it with the learned potential PET-OMat"}, "ground_state": {"method": "r²SCAN", "program": "dft", "energy_above_hull_meV_per_atom": 21, "band_gap_eV": 0.29, "band_gap_with_spin_orbit_eV": 0.3, "magnetic_order": "ferromagnetic", "kind_of_order_is_decided_in_this_method": false}, "notes_on_the_results": {"notes": ["Both edges belong to the majority spin.", "HSE06 can hold up moments and open a false gap in a compound of a 4d or 5d metal that is really a metal, as many ruthenates and molybdates are.", "The remaining notes are on the crystal's structure and ground state.", "The crystal's relaxation began in space group R-3 with 13 atoms in the primitive cell, and didn't keep that symmetry.", "The magnetic order is undecided, since the lowest states are too close to rank with confidence.", "The gap depends on the order: in r²SCAN and on the same k-points, another state, with opposed spins and no net moment, has a gap that is 0.14 eV wider."]}, "run_times": {"this_property": ["HSE06 single point with band energies, 2 runs (13 atoms, 60 k-points, spin-polarised): 21 s (bands at 8 k-points) and 56 s (bands at 7 k-points) on 16 vCPUs."]}}